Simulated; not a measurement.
{"material": "amorphous SiO₂/largely crystalline HfO₂ with an oxide layer of 75% Ti and 25% Ge", "family": "dipole layers between amorphous silica and largely crystalline hafnia", "design": {"dopant": "Ti", "codopant": "Ge", "share": 25}, "added_cations_1e14_per_cm2": {"Ge": 1.81, "Ti": 5.44}, "method": "Learned potentials made this structure. NEP89 quenched the two films, and PET-MAD relaxed them, and then, with every mass set to 25 u, melted the middle of the stack at 5000 K, held it at 3200 K for 4.5 ps, cooled it to 1400 K in 9 ps and then to 100 K, and relaxed it. r²SCAN at 500 eV (PAW, Γ point, dipole correction) then relaxed it for up to 12 steps, towards 0.12 eV/Å. Atoms tagged 0 stayed where the potentials put them, and those tagged 2 moved as one body. The undoped stacks' and crystalline oxides' values were calculated beforehand in the DFT code, with the same PAW files. A threshold shift is the vacuum step of a blank, which is the same stack with a layer of HfO₂, less this stack's.", "check_against_measurements": "This method missed its check: for six elements, differences between mean shifts were 0.32 V off, where 0.25 was allowed and predicting no change gives 0.44. That supports a large change's direction, and not its size. The other quantities are unchecked. No measured shift was compared for Ge. Measured with Ti alone, in other stacks: about +0.25 V for 1 nm of its oxide (Maeng et al., Applied Physics Letters 96, 082905, 2010).", "limits": "There is no silicon channel, gate metal or fixed charge, and the layer was put at the interface by hand. The potentials have no explicit long-range electrostatics. PET-MAD's energies favour large dipoles more than r²SCAN's do, so it probably exaggerates differences between layers. The slab's free faces can set its gap. The melt's height is fixed by an assumed volume for each oxide, which the added thickness mostly repeats.", "note": "This is one small glass. Its step scatters from glass to glass by 0.6 to 1.2 V, depending on the layer, so only the mean of many is a prediction. A state's shares are as the DFT code divides it among the atoms, and another division would give other shares.", "zero_of_the_shifts": "The blank only adds HfO₂ to HfO₂, which should shift nothing, yet its vacuum step lies 0.26 ± 0.05 V from that of the stack with no layer, for an unknown cause. So the zero of these shifts is unsure by about that much, and those from the blank were mostly more negative than the measured ones. This layer's mean shift is negative from the blank and positive from the stack with no layer, so the calculation doesn't show which way it moves a threshold.", "threshold_shift_of_all_cells_V": {"mean": -0.078, "standard_error": 0.054, "cells": 124, "mean_from_the_stack_with_no_layer": 0.187}, "r2SCAN": {"vacuum_step_hafnia_less_silica_eV": -2.881, "slab_gap_eV": 1.694, "highest_filled_state_shares": {"O": 0.96, "Si": 0.04, "Hf": 0.0, "Ti": 0.0, "Ge": 0.0}, "lowest_empty_state_shares": {"O": 0.2, "Si": 0.0, "Hf": 0.04, "Ti": 0.75, "Ge": 0.0}, "threshold_shift_V": 1.262, "largest_force_left_eV_per_angstrom": 0.108, "dopants": {"Ge": {"effective_coordination_number": 4.84, "oxygen_bond_angstrom": 1.837, "share_of_its_oxygens_on_Si": 0.1, "share_of_its_oxygens_on_Hf": 0.9}, "Ti": {"effective_coordination_number": 4.25, "oxygen_bond_angstrom": 1.869, "share_of_its_oxygens_on_Si": 0.56, "share_of_its_oxygens_on_Hf": 0.52}}, "Si_O_Si_bridges": 41, "oxygens_on_one_Si": 15, "O_O_bonds": 0}, "structure_from_the_learned_potentials": {"cell_angstrom": [10.5, 10.5, 29.0], "elements": "O O O O O O Si Si O Si Si O Si Si O O O Si O O O O O Si O Si O O O O O O Si O O Si Si Si O Si O O O O Si O O O Si O O Si Si Si O Si O O O Si O Si O O O Si O O O Si O O O Hf O Hf O O Hf O O O O O Hf Hf O O O O O O Hf O Hf O O O O Hf O O O O O O Hf Hf Hf Hf O O Hf O O O Hf Hf O O O Hf O O O Hf Hf Hf O Hf O O O Hf Hf O O Hf O O O O O Hf O Ti O O Ti O Ge O Ti O O O Ti O Ti O O O O O Ti O Ge O", "tags": "010010110101110000001111100001100101110110010101000011100010001111111111211221122212122212112112111122211112121122222122212122222121121112112111111111111111111111111111", "positions_angstrom": [[6.141, 8.973, 7.39], [5.92, 4.67, 12.919], [9.391, 1.949, 9.15], [10.166, 5.298, 6.344], [0.888, 7.833, 10.022], [6.963, 2.756, 8.502], [8.407, 3.298, 9.51], [2.33, 7.948, 15.942], [1.742, 6.793, 5.572], [4.75, 8.604, 10.405], [8.683, 5.002, 6.95], [8.757, 0.353, 11.206], [6.911, 3.45, 12.372], [10.371, 1.241, 15.068], [5.403, 3.307, 6.544], [3.148, 7.397, 7.749], [1.824, 9.548, 8.073], [3.17, 6.574, 6.344], [3.683, 3.306, 8.522], [4.172, 9.455, 9.139], [4.022, 2.025, 10.893], [3.125, 6.691, 16.566], [8.937, 7.634, 10.985], [3.452, 3.344, 10.114], [6.376, 8.682, 10.631], [0.199, 6.823, 6.094], [8.494, 9.266, 6.666], [4.538, 7.1, 5.616], [6.724, 8.22, 5.095], [1.887, 3.484, 10.465], [10.198, 5.327, 14.057], [7.877, 6.436, 6.728], [0.592, 8.653, 8.66], [2.438, 5.373, 13.783], [10.077, 9.801, 9.143], [9.014, 0.441, 9.58], [0.003, 7.924, 11.373], [4.418, 1.972, 12.448], [7.638, 0.006, 8.904], [7.339, 7.512, 11.253], [3.875, 0.652, 13.17], [3.407, 5.007, 6.596], [8.854, 4.558, 8.523], [0.728, 6.873, 12.356], [5.357, 8.448, 6.033], [3.804, 1.661, 15.659], [4.016, 9.436, 6.375], [9.724, 3.708, 10.762], [8.147, 7.855, 5.884], [7.968, 3.675, 6.264], [6.979, 1.038, 6.557], [7.304, 10.127, 7.378], [0.554, 3.041, 11.295], [5.252, 5.75, 9.983], [6.004, 2.118, 12.734], [4.506, 4.257, 7.511], [0.11, 7.644, 7.496], [5.345, 5.358, 8.425], [7.234, 7.581, 12.881], [3.329, 9.028, 7.823], [9.567, 7.525, 5.116], [6.842, 2.643, 6.892], [7.315, 3.428, 10.833], [9.643, 0.7, 13.735], [0.581, 1.398, 11.513], [10.049, 0.342, 12.178], [4.358, 4.585, 10.706], [1.864, 3.9, 15.986], [6.71, 6.13, 10.633], [1.027, 6.226, 13.782], [0.163, 9.346, 12.156], [0.879, 3.425, 12.895], [10.316, 3.598, 23.904], [8.608, 6.813, 16.56], [9.73, 5.102, 16.492], [10.314, 10.288, 22.378], [5.065, 9.17, 22.091], [6.794, 5.381, 20.264], [4.995, 6.787, 19.756], [5.064, 6.448, 21.892], [5.065, 3.918, 22.082], [6.812, 3.599, 23.901], [6.304, 0.738, 17.449], [8.564, 9.174, 22.085], [4.844, 1.455, 19.65], [6.814, 5.037, 22.372], [10.317, 6.404, 23.843], [10.312, 1.155, 23.855], [8.898, 3.098, 18.476], [1.563, 9.168, 22.086], [3.023, 9.203, 15.105], [3.372, 5.436, 20.258], [1.564, 7.696, 23.475], [10.354, 1.603, 20.151], [3.403, 4.819, 17.161], [8.565, 3.923, 22.089], [3.67, 3.231, 13.224], [4.872, 8.588, 18.551], [1.401, 10.179, 19.236], [6.714, 9.398, 18.242], [5.072, 1.197, 21.894], [8.564, 6.451, 21.889], [3.311, 8.844, 23.906], [6.688, 0.119, 20.061], [4.799, 3.06, 17.975], [9.865, 8.297, 16.729], [6.788, 4.186, 18.439], [1.564, 2.449, 23.48], [8.607, 6.686, 19.9], [5.064, 7.698, 23.478], [4.837, 6.927, 14.169], [1.41, 1.98, 17.882], [10.316, 5.035, 22.372], [3.315, 6.402, 23.847], [1.569, 6.446, 21.889], [10.313, 8.846, 23.902], [3.314, 10.283, 22.377], [5.566, 2.216, 16.356], [6.814, 6.405, 23.846], [6.815, 8.847, 23.904], [8.565, 1.203, 21.894], [2.344, 0.614, 16.468], [1.566, 3.916, 22.085], [10.235, 5.356, 20.288], [3.316, 3.596, 23.902], [3.315, 5.034, 22.372], [8.564, 7.701, 23.474], [5.066, 2.451, 23.476], [3.317, 1.154, 23.847], [8.4, 1.49, 19.686], [1.56, 1.196, 21.897], [2.885, 7.761, 19.619], [7.714, 6.022, 14.98], [6.815, 10.289, 22.379], [0.141, 3.594, 17.424], [7.039, 7.921, 19.649], [3.042, 2.31, 19.989], [8.565, 2.45, 23.481], [4.538, 4.381, 15.487], [3.685, 0.354, 17.985], [6.819, 1.156, 23.854], [7.057, 8.187, 16.487], [8.839, 10.219, 18.56], [1.522, 6.254, 19.802], [4.065, 8.909, 11.856], [2.064, 3.307, 14.196], [9.786, 2.678, 15.625], [3.719, 10.298, 20.345], [4.185, 9.452, 13.568], [10.321, 7.778, 19.274], [3.164, 9.368, 18.922], [8.124, 3.492, 13.459], [10.405, 9.318, 18.053], [1.183, 7.359, 14.955], [1.579, 4.907, 18.274], [5.821, 9.385, 14.282], [4.436, 5.106, 13.836], [0.188, 0.219, 16.299], [8.853, 4.416, 14.821], [4.353, 7.066, 10.155], [1.458, 1.536, 14.696], [8.046, 5.859, 18.178], [6.636, 2.638, 19.753], [1.935, 8.92, 17.25], [6.459, 7.654, 14.49], [5.151, 5.579, 18.178], [1.542, 1.447, 19.717], [7.029, 3.59, 16.486]]}, "structure_after_r2SCAN": {"cell_angstrom": [10.5, 10.5, 29.0], "elements": "O O O O O O Si Si O Si Si O Si Si O O O Si O O O O O Si O Si O O O O O O Si O O Si Si Si O Si O O O O Si O O O Si O O Si Si Si O Si O O O Si O Si O O O Si O O O Si O O O Hf O Hf O O Hf O O O O O Hf Hf O O O O O O Hf O Hf O O O O Hf O O O O O O Hf Hf Hf Hf O O Hf O O O Hf Hf O O O Hf O O O Hf Hf Hf O Hf O O O Hf Hf O O Hf O O O O O Hf O Ti O O Ti O Ge O Ti O O O Ti O Ti O O O O O Ti O Ge O", "tags": "010010110101110000001111100001100101110110010101000011100010001111111111211221122212122212112112111122211112121122222122212122222121121112112111111111111111111111111111", "positions_angstrom": [[6.141, 8.973, 7.39], [5.977, 4.633, 12.904], [9.391, 1.949, 9.15], [10.166, 5.298, 6.344], [0.92, 7.845, 10.01], [6.963, 2.756, 8.502], [8.413, 3.289, 9.489], [2.304, 7.953, 15.828], [1.742, 6.793, 5.572], [4.768, 8.59, 10.37], [8.683, 5.002, 6.95], [8.72, 0.333, 11.181], [6.956, 3.419, 12.337], [10.242, 1.241, 15.002], [5.403, 3.307, 6.544], [3.148, 7.397, 7.749], [1.824, 9.548, 8.073], [3.17, 6.574, 6.344], [3.683, 3.306, 8.522], [4.172, 9.455, 9.139], [4.124, 1.989, 10.822], [3.09, 6.708, 16.474], [8.95, 7.583, 10.913], [3.477, 3.313, 10.11], [6.392, 8.659, 10.562], [0.199, 6.823, 6.094], [8.494, 9.266, 6.666], [4.538, 7.1, 5.616], [6.724, 8.22, 5.095], [1.923, 3.376, 10.498], [10.246, 5.297, 13.964], [7.877, 6.436, 6.728], [0.592, 8.653, 8.66], [2.481, 5.34, 13.707], [10.077, 9.801, 9.143], [9.014, 0.439, 9.566], [0.002, 7.89, 11.333], [4.48, 1.958, 12.381], [7.638, 0.006, 8.904], [7.354, 7.491, 11.178], [3.896, 0.678, 13.144], [3.407, 5.007, 6.596], [8.854, 4.558, 8.523], [0.757, 6.814, 12.257], [5.357, 8.448, 6.033], [3.559, 1.84, 15.526], [4.016, 9.436, 6.375], [9.764, 3.672, 10.784], [8.147, 7.855, 5.884], [7.968, 3.675, 6.264], [6.979, 1.038, 6.557], [7.304, 10.127, 7.378], [0.575, 2.982, 11.327], [5.243, 5.734, 9.98], [6.056, 2.084, 12.719], [4.506, 4.257, 7.511], [0.11, 7.644, 7.496], [5.345, 5.358, 8.425], [7.244, 7.6, 12.804], [3.329, 9.028, 7.823], [9.567, 7.525, 5.116], [6.842, 2.643, 6.892], [7.336, 3.423, 10.803], [9.505, 0.642, 13.712], [0.556, 1.337, 11.562], [9.986, 0.289, 12.171], [4.355, 4.574, 10.716], [1.776, 3.908, 15.895], [6.708, 6.1, 10.617], [1.08, 6.178, 13.676], [0.093, 9.286, 12.174], [0.963, 3.361, 12.917], [10.157, 3.694, 23.738], [8.555, 6.824, 16.439], [9.669, 5.129, 16.393], [10.156, 10.385, 22.213], [4.906, 9.266, 21.925], [6.657, 5.448, 20.121], [4.848, 6.852, 19.585], [4.905, 6.544, 21.726], [4.906, 4.015, 21.916], [6.654, 3.695, 23.736], [6.161, 0.776, 17.231], [8.406, 9.27, 21.92], [4.693, 1.522, 19.495], [6.656, 5.133, 22.206], [10.158, 6.501, 23.678], [10.154, 1.251, 23.69], [8.815, 3.092, 18.39], [1.405, 9.265, 21.921], [3.002, 9.236, 15.043], [3.221, 5.484, 20.096], [1.405, 7.792, 23.31], [10.182, 1.383, 20.022], [3.297, 4.825, 17.062], [8.407, 4.02, 21.924], [3.727, 3.228, 13.111], [4.725, 8.627, 18.361], [1.306, 10.182, 19.03], [6.577, 9.438, 18.028], [4.913, 1.294, 21.729], [8.406, 6.547, 21.723], [3.153, 8.941, 23.74], [6.52, 0.161, 19.873], [4.663, 3.09, 17.836], [9.786, 8.334, 16.485], [6.641, 4.22, 18.307], [1.406, 2.546, 23.314], [8.454, 6.734, 19.725], [4.905, 7.794, 23.313], [4.83, 6.916, 14.076], [1.265, 2.004, 17.783], [10.158, 5.131, 22.207], [3.156, 6.498, 23.682], [1.41, 6.542, 21.724], [10.154, 8.942, 23.737], [3.156, 10.379, 22.212], [5.419, 2.283, 16.175], [6.655, 6.501, 23.681], [6.656, 8.943, 23.738], [8.407, 1.299, 21.729], [2.217, 0.617, 16.359], [1.408, 4.012, 21.92], [10.094, 5.422, 20.127], [3.157, 3.692, 23.737], [3.157, 5.131, 22.207], [8.405, 7.797, 23.308], [4.907, 2.547, 23.311], [3.158, 1.25, 23.681], [8.238, 1.477, 19.51], [1.402, 1.292, 21.732], [2.773, 7.804, 19.49], [7.725, 6.024, 14.852], [6.656, 10.385, 22.214], [0.035, 3.616, 17.337], [6.904, 7.976, 19.448], [2.877, 2.341, 19.833], [8.406, 2.547, 23.315], [4.461, 4.364, 15.396], [3.592, 0.41, 17.82], [6.66, 1.252, 23.689], [6.978, 8.171, 16.363], [8.656, 10.203, 18.342], [1.379, 6.319, 19.632], [4.081, 8.925, 11.812], [2.164, 3.174, 14.211], [9.702, 2.685, 15.565], [3.574, 10.353, 20.183], [4.171, 9.463, 13.508], [10.151, 7.8, 19.042], [3.044, 9.404, 18.756], [8.187, 3.432, 13.387], [10.264, 9.364, 17.822], [1.198, 7.352, 14.814], [1.466, 4.948, 18.143], [5.802, 9.401, 14.214], [4.439, 5.089, 13.73], [0.056, 0.248, 16.269], [8.883, 4.442, 14.698], [4.349, 7.052, 10.17], [1.328, 1.459, 14.624], [7.922, 5.857, 18.026], [6.5, 2.67, 19.611], [1.828, 8.902, 17.114], [6.436, 7.668, 14.387], [5.039, 5.614, 18.048], [1.394, 1.43, 19.575], [6.9, 3.588, 16.397]]}, "run_times": ["melt and quench of 2 cells with the learned potential PET-MAD, 64 runs (168 atoms): 2,078 to 5,121 s each on 4 vCPUs (AMD EPYC, Intel Xeon).", "r²SCAN relaxation, 128 runs (168 atoms): 101 to 669 s each on 16 vCPUs (AMD EPYC, Intel Xeon).", "HSE06 single point, 4 runs (168 atoms): 376 to 597 s each on 16 vCPUs (AMD EPYC)."]}